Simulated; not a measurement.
{"material": "ZrCoP", "space_group": "Pnma (62)", "method": "Plane-wave PAW DFT in our DFT code, on a perfect, fully ordered crystal, which may really be disordered, or stable only at another pressure or temperature. The main method, r²SCAN, relaxed it at 0 K within its space group, and searched its primitive cell for a lower electronic or magnetic state. Its Fermi surface is in r²SCAN, PBEsol, LAK (the meta-GGA of Lebeda, Aschebrock and Kümmel), HSE06 and r²SCAN with spin–orbit coupling, all from that structure and any moments, with no further search. Spin–orbit coupling is left out unless it's named. The interpolated bands were cut into sheets at a row of energies, for a thermal mean at 295 K, and Chambers's formula was summed over the electrons' semiclassical orbits on them, without magnetic breakdown. Except in any section on phonons, the scattering isn't calculated. Every state is assumed to have either the same mean free path λ or the same relaxation time, whose size then cancels from the weak-field Hall coefficient.", "definitions": "The Hall tensor R is that of E = (R B) × J, and is negative for electrons. Its mean is a third of its trace. The Hall density is 1/|eR|, from that mean, and counts the carriers only for a single round pocket. ρλ is the resistivity times an equal path, and its mean is that of the mean conductivity. The Hall mobility is the size of the mean R over the mean resistivity, so in an anisotropic metal it mixes directions. It's left out where the anisotropy is extreme, or puts it above the mobility for every choice of axes. The ballistic conductance is per area of the named plane. x lies along a, y in the plane of a and b, and z at right angles to both.", "tests": "Our tests, as shares of a Hall tensor's largest component (or of 0.5e-10 m³/C, if that is more), for assumed scattering: in the main method, finer meshes and sheets moved about 4,000 metals' tensors at 0 K by a median 0.3%, about one in 100 by over 10%, and the worst by 56%. Our own sum over the triangles stands in for the orbits where the usual sheets failed, where ρλ differs over tenfold between directions, or where the tensors at 0 and 295 K lie very far apart. In PBEsol, VASP with BoltzTraP2 repeated 131 cells of up to 8 atoms within a median 2.5% for equal paths and 5% for equal times, though a tenth were over about 20% off, and the worst 73%. The finer settings moved the mean transverse magnetoresistance at 100 T nm by a median 0.3% of itself and up to 20%, where it's over 0.001%. HSE06's k-mesh is twice as coarse as the others', and neither it nor the phonons' meshes were tested.", "lab_check": "Our Hall coefficients missed their lab check, which was fixed beforehand for equal paths. In 15 nonmagnetic compounds at room temperature, two of them silicides and none an aluminide, the main method's differed from the measured ones by a median 59%, with one sign wrong, and 5 of 14 elements' signs were wrong too. For equal times the compounds' differed by 57%, with no sign wrong. With the phonons' own scattering they differed by 39%, with no sign wrong, in the 14 that gave a value. Most of the measurements are of films or were read off figures, and three doubtful ones were left out. Other studies of three of our worst misses, which we looked for only afterwards, differ from those used by up to tenfold and lie nearer to ours, so these figures may overstate our errors up to twofold.", "series": ["Crystals in Pnma with 4 Co, 4 P and 4 X in the primitive cell: Hall coefficients", "Crystals in Pnma with 4 P, 4 Zr and 4 X in the primitive cell: Hall coefficients"], "doubts": ["Some of these results are doubtful; see the notes after them."], "with_the_phonons'_scattering": "Its phonons weren't calculated, so its stability is unchecked too.", "Hall_coefficient_at_295_K_for_assumed_scattering_1e-10_m3_C": {"r²SCAN": {"equal_mean_free_paths": {"field along a": -141.0, "field along b": 20.8, "field along c": 102.0, "mean": -6.0}, "equal_relaxation_times": {"field along a": -169.0, "field along b": 10.7, "field along c": 107.0, "mean": -17.3}}, "PBEsol": {"equal_mean_free_paths": {"field along a": -124.0, "field along b": 18.1, "field along c": 94.1, "mean": -3.83}, "equal_relaxation_times": {"field along a": -147.0, "field along b": 8.18, "field along c": 92.6, "mean": -15.6}}, "LAK": {"equal_mean_free_paths": {"field along a": -136.0, "field along b": 25.8, "field along c": 90.7, "mean": -6.58}, "equal_relaxation_times": {"field along a": -177.0, "field along b": 12.6, "field along c": 100.0, "mean": -21.4}}, "HSE06": {"equal_mean_free_paths": {"field along a": -227.0, "field along b": 30.0, "field along c": 132.0, "mean": -21.8}, "equal_relaxation_times": {"field along a": -248.0, "field along b": 20.6, "field along c": 148.0, "mean": -26.5}}, "r²SCAN with spin–orbit coupling": {"equal_mean_free_paths": {"field along a": -149.0, "field along b": 23.7, "field along c": 102.0, "mean": -7.77}, "equal_relaxation_times": {"field along a": -166.0, "field along b": 14.3, "field along c": 111.0, "mean": -13.7}}}, "its_mean_for_equal_paths": {"sign": "All 5 methods with a value have it negative, though they share that assumption.", "range_across_methods_1e-10_m3_C": 18.0, "as_percent_of_their_mean_size": 200.0}, "by_band_in_r²SCAN_for_equal_paths": {"about": "The bands near the Fermi level, upwards in energy, but for those with next to no part. Two that a screw axis sticks together on a face of the zone count as one.", "bands": [{"percent_of_the_conductivity": 44.3, "part_of_the_mean_Hall_coefficient_1e-10_m3_C": 74.7}, {"percent_of_the_conductivity": 55.7, "part_of_the_mean_Hall_coefficient_1e-10_m3_C": -80.7}]}, "magnetoresistance": {"about": "The rise of the resistivity in a field, in % and to no finer than 0.001, for equal paths. It depends only on the field times the path. A mean is over fields and currents along x, y and z. These values have no lab check.", "transverse_mean": {"r²SCAN": {"100 T nm": 3.2, "1000 T nm": 130.0}, "PBEsol": {"100 T nm": 2.9, "1000 T nm": 120.0}, "LAK": {"100 T nm": 3.3, "1000 T nm": 120.0}, "HSE06": {"100 T nm": 4.0, "1000 T nm": 160.0}, "r²SCAN with spin–orbit coupling": {"100 T nm": 4.1, "1000 T nm": 140.0}}, "longitudinal_mean": {"r²SCAN": {"100 T nm": 0.68, "1000 T nm": 13.0}, "PBEsol": {"100 T nm": 0.65, "1000 T nm": 12.0}, "LAK": {"100 T nm": 0.75, "1000 T nm": 15.0}, "HSE06": {"100 T nm": 0.68, "1000 T nm": 12.0}, "r²SCAN with spin–orbit coupling": {"100 T nm": 0.64, "1000 T nm": 9.6}}, "in_r²SCAN_at_100_T_nm": {"field along x": {"current along x": 1.1, "current along y": 3.4, "current along z": 5.6}, "field along y": {"current along x": 1.7, "current along y": 0.35, "current along z": 0.88}, "field along z": {"current along x": 4.7, "current along y": 3.0, "current along z": 0.56}}}, "Fermi_surface": {"r²SCAN": {"rho_lambda_1e-16_ohm_m2": {"along a": 180.0, "along b": 91.5, "along c": 126.0, "mean": 123.0}, "mean_speed_1e5_m_s": 2.52, "ballistic_conductance_1e15_S_m2": {"(001)": 0.0582, "(100)": 0.0463, "(010)": 0.073, "(110)": 0.0681, "(101)": 0.0554, "(011)": 0.0706, "(111)": 0.0671}}, "PBEsol": {"rho_lambda_1e-16_ohm_m2": {"along a": 166.0, "along b": 87.1, "along c": 113.0, "mean": 114.0}, "mean_speed_1e5_m_s": 2.4, "ballistic_conductance_1e15_S_m2": {"(001)": 0.064, "(100)": 0.0503, "(010)": 0.0774, "(110)": 0.0724, "(101)": 0.0605, "(011)": 0.0753, "(111)": 0.0716}}, "LAK": {"rho_lambda_1e-16_ohm_m2": {"along a": 174.0, "along b": 87.7, "along c": 123.0, "mean": 119.0}, "mean_speed_1e5_m_s": 2.45, "ballistic_conductance_1e15_S_m2": {"(001)": 0.0597, "(100)": 0.048, "(010)": 0.0757, "(110)": 0.0709, "(101)": 0.0569, "(011)": 0.0731, "(111)": 0.0696}}, "HSE06": {"rho_lambda_1e-16_ohm_m2": {"along a": 224.0, "along b": 104.0, "along c": 184.0, "mean": 154.0}, "mean_speed_1e5_m_s": 3.35, "ballistic_conductance_1e15_S_m2": {"(001)": 0.0423, "(100)": 0.0371, "(010)": 0.0617, "(110)": 0.0574, "(101)": 0.042, "(011)": 0.0584, "(111)": 0.0554}}, "r²SCAN with spin–orbit coupling": {"rho_lambda_1e-16_ohm_m2": {"along a": 181.0, "along b": 93.2, "along c": 133.0, "mean": 126.0}, "mean_speed_1e5_m_s": 2.45, "ballistic_conductance_1e15_S_m2": {"(001)": 0.0558, "(100)": 0.0458, "(010)": 0.0713, "(110)": 0.0667, "(101)": 0.0537, "(011)": 0.0689, "(111)": 0.0655}}}, "at_0_K": {"Hall_coefficient_1e-10_m3_C": {"r²SCAN": {"equal_mean_free_paths": {"field along a": -275.0, "field along b": 7.29, "field along c": 131.0, "mean": -45.4}, "equal_relaxation_times": {"field along a": -254.0, "field along b": 8.25, "field along c": 137.0, "mean": -36.2}}, "PBEsol": {"equal_mean_free_paths": {"field along a": -227.0, "field along b": 8.33, "field along c": 119.0, "mean": -33.0}, "equal_relaxation_times": {"field along a": -210.0, "field along b": 6.02, "field along c": 116.0, "mean": -29.5}}, "LAK": {"equal_mean_free_paths": {"field along a": -316.0, "field along b": 17.9, "field along c": 146.0, "mean": -50.8}, "equal_relaxation_times": {"field along a": -301.0, "field along b": 13.1, "field along c": 149.0, "mean": -46.1}}, "HSE06": {"equal_mean_free_paths": {"field along a": -400.0, "field along b": 25.1, "field along c": 158.0, "mean": -72.3}, "equal_relaxation_times": {"field along a": -382.0, "field along b": 19.9, "field along c": 176.0, "mean": -62.0}}, "r²SCAN with spin–orbit coupling": {"equal_mean_free_paths": {"field along a": -288.0, "field along b": 14.4, "field along c": 130.0, "mean": -48.2}, "equal_relaxation_times": {"field along a": -245.0, "field along b": 12.9, "field along c": 143.0, "mean": -29.6}}}, "largest_change_of_a_component_with_finer_meshes_and_sheets_in_r²SCAN": {"equal_mean_free_paths": {"1e-10_m3_C": 0.14, "percent_of_the_largest_component": 0.1}, "equal_relaxation_times": {"1e-10_m3_C": 0.23, "percent_of_the_largest_component": 0.1}}}, "copper_calculated_likewise": {"Hall_coefficient_at_295_K_1e-10_m3_C": {"with_the_phonons'_scattering": {"r²SCAN": -0.399, "PBEsol": -0.389, "RPBE": -0.477}, "equal_mean_free_paths": {"r²SCAN": -0.357, "PBEsol": -0.358, "LAK": -0.35, "HSE06": -0.375}, "equal_relaxation_times": {"r²SCAN": -0.452, "PBEsol": -0.453, "LAK": -0.444, "HSE06": -0.472}}, "transverse_magnetoresistance_at_100_T_nm_percent": {"r²SCAN": 0.027, "PBEsol": 0.027, "LAK": 0.027, "HSE06": 0.028}}, "structure_in_r²SCAN": {"conventional_cell": {"lengths_A": [6.3175, 3.6848, 7.1074], "angles_deg": [90.0, 90.0, 90.0]}, "primitive_vectors_A": [[6.3175, 0.0, 0.0], [0.0, 3.6848, 0.0], [0.0, 0.0, 7.1074]], "fractional_sites": [["Zr", 0.0174, 0.25, 0.1844], ["Zr", 0.4826, 0.75, 0.6844], ["Zr", 0.9826, 0.75, 0.8156], ["Zr", 0.5174, 0.25, 0.3156], ["Co", 0.1369, 0.25, 0.5605], ["Co", 0.3631, 0.75, 0.0605], ["Co", 0.8631, 0.75, 0.4395], ["Co", 0.6369, 0.25, 0.9395], ["P", 0.276, 0.25, 0.8889], ["P", 0.224, 0.75, 0.3889], ["P", 0.724, 0.75, 0.1111], ["P", 0.776, 0.25, 0.6111]]}, "notes_on_the_results": {"doubts": ["In HSE06 its Fermi surface is small, so a slight shift of its bands or slight doping could change these values greatly.", "In HSE06 the program warned of a possible lower state, with a gap or unpaired spins, though true metals can get that warning too. None was searched for.", "In r²SCAN its bands' parts of the mean Hall coefficient for equal paths nearly cancel, so unequal scattering could change even its sign."]}, "run_times": ["r²SCAN relaxation of the crystal, with a search for lower electronic states, in our DFT code (12 atoms): 149 s on 32 vCPUs (AMD EPYC).", "r²SCAN Fermi sheets at 295 K, with their orbits in a magnetic field, in our DFT code (12 atoms): 124 s on 16 vCPUs (Intel Xeon).", "r²SCAN Fermi sheets at 0 K, with their orbits in a magnetic field, in our DFT code, 2 runs (12 atoms): 80 to 97 s each on 16 vCPUs (Intel Xeon).", "PBEsol Fermi sheets at 295 K, with their orbits in a magnetic field, in our DFT code (12 atoms): 113 s on 16 vCPUs (AMD EPYC).", "PBEsol Fermi sheets at 0 K, with their orbits in a magnetic field, in our DFT code (12 atoms): 23 s on 16 vCPUs (Intel Xeon).", "LAK Fermi sheets at 295 K, with their orbits in a magnetic field, in our DFT code (12 atoms): 120 s on 16 vCPUs (AMD EPYC 9755).", "LAK Fermi sheets at 0 K, with their orbits in a magnetic field, in our DFT code (12 atoms): 45 s on 16 vCPUs (Intel Xeon).", "HSE06 Fermi sheets at 295 K, with their orbits in a magnetic field, in our DFT code (12 atoms): 193 s on 16 vCPUs (AMD EPYC).", "HSE06 Fermi sheets at 0 K, with their orbits in a magnetic field, in our DFT code (12 atoms): 98 s on 16 vCPUs (AMD EPYC).", "r²SCAN with spin–orbit coupling Fermi sheets at 295 K, with their orbits in a magnetic field, in our DFT code (12 atoms): 170 s on 16 vCPUs (AMD EPYC 9R45).", "r²SCAN with spin–orbit coupling Fermi sheets at 0 K, with their orbits in a magnetic field, in our DFT code (12 atoms): 296 s on 16 vCPUs (Intel Xeon)."]}